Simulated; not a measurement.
{"material": "amorphous SiO₂/largely crystalline HfO₂ with an oxide layer of 75% Ce and 25% Dy", "family": "dipole layers between amorphous silica and largely crystalline hafnia", "design": {"dopant": "Ce", "codopant": "Dy", "share": 25}, "added_cations_1e14_per_cm2": {"Ce": 5.44, "Dy": 1.81}, "method": "Learned potentials made this structure. NEP89 quenched the two films, and PET-MAD relaxed them, and then, with every mass set to 25 u, melted the middle of the stack at 5000 K, held it at 3200 K for 4.5 ps, cooled it to 1400 K in 9 ps and then to 100 K, and relaxed it. r²SCAN in our DFT code at 500 eV (PAW, Γ point, dipole correction) then relaxed it for up to 12 steps, towards 0.12 eV/Å. Atoms tagged 0 stayed where the potentials put them, and those tagged 2 moved as one body. The undoped stacks' and crystalline oxides' values were calculated beforehand in our DFT code, with the same PAW files. A threshold shift is the vacuum step of a blank, which is the same stack with a layer of HfO₂, less this stack's. The learned potential is poor for open 4f shells, so it melted Y in place of Dy, and only the DFT relaxation tells the two apart. There Dy is trivalent, with its 4f electrons held in the core, so their levels are left out of the gap.", "check_against_measurements": "This method missed its check: for six elements, differences between mean shifts were 0.32 V off, where 0.25 was allowed and predicting no change gives 0.44. That supports a large change's direction, and not its size. The other quantities are unchecked. No measured shift was compared for Ce. Measured with Dy alone, in other stacks: about −0.25 V from a 1 nm cap, of which an unknown share reached the interface (Van Elshocht et al., Journal of Vacuum Science and Technology B 27, 209, 2009).", "limits": "There is no silicon channel, gate metal or fixed charge, and the layer was put at the interface by hand. The potentials have no explicit long-range electrostatics. PET-MAD's energies favour large dipoles more than r²SCAN's do, so it probably exaggerates differences between layers. The slab's free faces can set its gap. The melt's height is fixed by an assumed volume for each oxide, which the added thickness mostly repeats.", "note": "This is one small glass. Its step scatters from glass to glass by 0.6 to 1.2 V, depending on the layer, so only the mean of many is a prediction. A state's shares are as our DFT code divides it among the atoms, and another division would give other shares.", "caution": "Some of these results are doubtful; see the notes after them.", "zero_of_the_shifts": "The blank only adds HfO₂ to HfO₂, which should shift nothing, yet its vacuum step lies 0.26 ± 0.05 V from that of the stack with no layer, for an unknown cause. So the zero of these shifts is unsure by about that much, and those from the blank were mostly more negative than the measured ones.", "threshold_shift_of_all_cells_V": {"mean": -0.391, "standard_error": 0.057, "cells": 126, "mean_from_the_stack_with_no_layer": -0.13}, "r2SCAN": {"vacuum_step_hafnia_less_silica_eV": -1.157, "slab_gap_eV": 1.046, "highest_filled_state_shares": {"O": 0.96, "Si": 0.0, "Hf": 0.04, "Dy": 0.0, "Ce": 0.0}, "lowest_empty_state_shares": {"O": 0.04, "Si": 0.0, "Hf": 0.0, "Dy": 0.0, "Ce": 0.96}, "threshold_shift_V": -0.787, "largest_force_left_eV_per_angstrom": 0.068, "dopants": {"Ce": {"effective_coordination_number": 5.12, "oxygen_bond_angstrom": 2.237, "share_of_its_oxygens_on_Si": 0.31, "share_of_its_oxygens_on_Hf": 0.62}, "Dy": {"effective_coordination_number": 6.45, "oxygen_bond_angstrom": 2.354, "share_of_its_oxygens_on_Si": 0.46, "share_of_its_oxygens_on_Hf": 0.54}}, "Si_O_Si_bridges": 41, "oxygens_on_one_Si": 14, "O_O_bonds": 0}, "structure_from_the_learned_potentials": {"cell_angstrom": [10.5, 10.5, 30.0], "elements": "O O O O O Si Si O Si Si Si Si O O O O O O Si O O O Si O Si Si O Si Si O O O O O O Si O O O O Si O O O O Si Si Si O O O Si Si Si O O O O O O O Si O O O Si O O Si Si O O Hf Hf O Hf Hf O Hf O O O O O Hf O O O O Hf O O Hf Hf Hf Hf Hf O Hf O O Hf Hf O O O O O O O O Hf O O Hf O Hf O O O O O Hf O O Hf O O O O O Hf O O O O Hf O Hf O O O Hf O O Dy O O Ce O O O O Ce O O Ce O O O O Dy Ce O Ce Ce O", "tags": "11100010101011010011110001001100010111001110101101010011110111000111000021212112221112111112212111112221211122222222222121111112212221112112122211111111111111111111111", "positions_angstrom": [[7.402, 0.607, 10.019], [0.98, 8.111, 9.486], [9.373, 9.556, 10.862], [3.056, 2.138, 5.578], [9.836, 2.84, 7.871], [6.588, 8.017, 8.828], [9.636, 9.4, 12.513], [6.633, 6.939, 7.624], [2.614, 8.265, 9.57], [5.746, 5.693, 7.136], [6.407, 3.544, 11.387], [9.728, 3.36, 6.316], [7.471, 0.305, 19.085], [0.768, 9.85, 15.373], [7.892, 8.933, 8.673], [5.044, 0.139, 11.318], [4.562, 0.267, 6.745], [6.863, 2.815, 7.811], [7.75, 6.187, 11.041], [3.172, 9.268, 16.374], [9.195, 2.499, 14.671], [6.683, 7.188, 10.249], [1.737, 2.535, 6.412], [1.404, 1.349, 7.488], [3.181, 6.99, 6.991], [0.297, 6.707, 9.989], [0.522, 5.616, 8.82], [4.098, 9.515, 7.612], [10.161, 1.789, 13.617], [2.282, 1.657, 11.798], [2.936, 9.624, 8.764], [5.341, 8.984, 8.501], [10.031, 4.957, 6.442], [10.31, 2.656, 12.245], [1.696, 6.51, 6.59], [1.066, 2.552, 11.229], [3.32, 8.524, 11.047], [0.449, 7.24, 15.245], [3.284, 7.019, 8.626], [5.412, 4.876, 8.497], [3.747, 10.18, 17.626], [0.556, 1.79, 9.931], [7.461, 4.587, 10.699], [1.871, 3.975, 7.18], [5.734, 4.222, 12.675], [6.883, 3.196, 6.216], [1.753, 5.24, 12.116], [2.607, 1.343, 13.34], [3.531, 8.483, 6.489], [3.166, 5.474, 12.868], [0.426, 2.668, 5.456], [4.196, 9.474, 12.069], [5.512, 3.273, 8.611], [0.095, 1.511, 8.443], [9.26, 6.597, 10.508], [7.578, 6.286, 12.639], [1.314, 6.485, 11.22], [0.719, 5.077, 13.356], [6.562, 4.777, 6.087], [9.582, 0.375, 13.177], [1.215, 1.627, 14.163], [8.599, 10.107, 9.524], [9.449, 0.382, 8.346], [4.343, 6.039, 6.411], [8.344, 2.953, 5.608], [6.624, 0.584, 11.436], [5.477, 2.952, 10.183], [5.033, 8.496, 13.075], [0.892, 5.282, 7.282], [4.426, 1.811, 6.369], [4.299, 2.592, 7.792], [5.72, 2.302, 5.521], [7.307, 1.746, 24.114], [0.323, 5.801, 17.461], [2.054, 0.603, 24.533], [9.506, 0.75, 19.327], [3.807, 1.753, 24.114], [5.48, 9.607, 20.871], [3.209, 7.305, 17.276], [2.051, 5.857, 24.541], [0.304, 3.006, 22.535], [9.054, 8.296, 24.483], [7.11, 8.32, 18.099], [0.475, 5.944, 19.56], [7.399, 5.726, 20.483], [5.559, 0.603, 24.537], [4.65, 4.521, 15.106], [7.836, 4.995, 15.71], [4.994, 6.3, 17.391], [7.061, 0.646, 17.102], [9.081, 9.791, 20.832], [0.302, 5.532, 22.727], [3.802, 7.007, 24.111], [6.908, 9.228, 14.188], [9.055, 9.664, 23.005], [7.001, 6.632, 16.997], [7.234, 8.905, 20.021], [8.908, 4.429, 20.937], [0.165, 4.01, 20.157], [3.367, 6.516, 19.46], [9.052, 5.855, 24.544], [0.304, 1.749, 24.114], [5.556, 9.668, 23.008], [0.497, 2.019, 19.837], [5.554, 5.859, 24.541], [2.302, 5.334, 17.086], [6.512, 7.43, 15.146], [5.661, 4.627, 20.88], [7.307, 0.281, 22.716], [5.554, 3.045, 24.488], [9.055, 3.041, 24.497], [2.054, 9.67, 23.005], [2.051, 8.298, 24.477], [0.303, 8.258, 22.524], [7.305, 7.004, 24.113], [0.303, 0.285, 22.719], [9.054, 4.414, 23.022], [7.314, 3.004, 22.535], [5.55, 8.299, 24.483], [9.898, 4.072, 18.223], [3.805, 8.259, 22.525], [2.861, 0.684, 18.54], [4.795, 5.132, 19.124], [5.882, 7.163, 20.299], [0.029, 4.587, 15.802], [8.91, 3.379, 16.462], [4.042, 8.844, 18.554], [7.309, 8.253, 22.527], [3.803, 5.531, 22.728], [3.195, 10.29, 13.169], [3.808, 0.285, 22.721], [5.554, 4.419, 23.019], [2.056, 3.044, 24.489], [3.273, 6.864, 15.202], [2.058, 4.023, 20.848], [6.932, 5.225, 18.604], [0.302, 7.006, 24.111], [9.061, 1.509, 17.488], [4.04, 8.175, 20.455], [9.053, 0.598, 24.535], [9.108, 6.863, 17.022], [7.306, 5.531, 22.727], [2.051, 4.417, 23.017], [3.806, 3.006, 22.532], [7.946, 9.832, 15.872], [9.337, 6.025, 14.284], [7.254, 9.962, 12.36], [1.695, 4.015, 11.048], [2.487, 4.647, 15.036], [2.151, 9.114, 20.815], [3.624, 2.308, 14.105], [8.62, 7.309, 20.219], [5.117, 0.414, 17.253], [5.796, 2.662, 14.52], [1.221, 7.673, 17.823], [0.643, 8.805, 12.653], [1.966, 8.499, 14.308], [6.084, 0.593, 14.608], [6.842, 2.093, 12.092], [10.367, 9.705, 18.577], [6.934, 2.546, 16.46], [5.244, 6.19, 13.675], [9.928, 8.919, 16.518], [8.804, 8.449, 13.61], [0.321, 8.066, 20.136], [2.959, 2.119, 20.142], [3.995, 3.342, 18.899]]}, "structure_after_r2SCAN": {"cell_angstrom": [10.5, 10.5, 30.0], "elements": "O O O O O Si Si O Si Si Si Si O O O O O O Si O O O Si O Si Si O Si Si O O O O O O Si O O O O Si O O O O Si Si Si O O O Si Si Si O O O O O O O Si O O O Si O O Si Si O O Hf Hf O Hf Hf O Hf O O O O O Hf O O O O Hf O O Hf Hf Hf Hf Hf O Hf O O Hf Hf O O O O O O O O Hf O O Hf O Hf O O O O O Hf O O Hf O O O O O Hf O O O O Hf O Hf O O O Hf O O Dy O O Ce O O O O Ce O O Ce O O O O Dy Ce O Ce Ce O", "tags": "11100010101011010011110001001100010111001110101101010011110111000111000021212112221112111112212111112221211122222222222121111112212221112112122211111111111111111111111", "positions_angstrom": [[7.403, 0.6, 10.005], [0.973, 8.12, 9.476], [9.358, 9.508, 10.818], [3.056, 2.138, 5.578], [9.836, 2.84, 7.871], [6.588, 8.017, 8.828], [9.658, 9.315, 12.442], [6.633, 6.939, 7.624], [2.607, 8.261, 9.558], [5.746, 5.693, 7.136], [6.45, 3.508, 11.356], [9.728, 3.36, 6.316], [7.375, 0.042, 18.932], [0.785, 9.72, 15.186], [7.892, 8.933, 8.673], [5.055, 0.13, 11.317], [4.562, 0.267, 6.745], [6.863, 2.815, 7.811], [7.765, 6.164, 11.018], [3.135, 9.073, 16.237], [9.124, 2.309, 14.624], [6.696, 7.167, 10.237], [1.737, 2.535, 6.412], [1.404, 1.349, 7.488], [3.181, 6.99, 6.991], [0.309, 6.712, 9.978], [0.522, 5.616, 8.82], [4.098, 9.515, 7.612], [10.171, 1.708, 13.58], [2.29, 1.653, 11.802], [2.936, 9.624, 8.764], [5.341, 8.984, 8.501], [10.031, 4.957, 6.442], [10.317, 2.636, 12.248], [1.696, 6.51, 6.59], [1.059, 2.516, 11.212], [3.321, 8.511, 11.036], [0.5, 7.123, 15.128], [3.284, 7.019, 8.626], [5.412, 4.876, 8.497], [3.671, 9.981, 17.504], [0.541, 1.72, 9.945], [7.505, 4.554, 10.672], [1.871, 3.975, 7.18], [5.764, 4.173, 12.635], [6.883, 3.196, 6.216], [1.785, 5.185, 12.026], [2.607, 1.287, 13.334], [3.531, 8.483, 6.489], [3.218, 5.363, 12.749], [0.426, 2.668, 5.456], [4.208, 9.454, 12.045], [5.512, 3.273, 8.611], [0.095, 1.511, 8.443], [9.285, 6.584, 10.531], [7.56, 6.253, 12.611], [1.38, 6.46, 11.164], [0.775, 5.043, 13.287], [6.562, 4.777, 6.087], [9.665, 0.291, 13.088], [1.222, 1.608, 14.159], [8.6, 10.104, 9.504], [9.449, 0.382, 8.346], [4.343, 6.039, 6.411], [8.344, 2.953, 5.608], [6.644, 0.555, 11.424], [5.491, 2.929, 10.177], [5.034, 8.456, 13.034], [0.892, 5.282, 7.282], [4.426, 1.811, 6.369], [4.299, 2.592, 7.792], [5.72, 2.302, 5.521], [7.186, 1.44, 23.974], [0.263, 5.628, 17.338], [1.933, 0.296, 24.393], [9.38, 0.532, 19.223], [3.685, 1.447, 23.973], [5.367, 9.333, 20.731], [3.153, 7.122, 17.153], [1.93, 5.55, 24.401], [0.183, 2.7, 22.394], [8.933, 7.99, 24.342], [7.039, 8.041, 18.001], [0.393, 5.728, 19.439], [7.286, 5.46, 20.373], [5.438, 0.296, 24.396], [4.675, 4.419, 15.019], [7.742, 4.786, 15.544], [4.929, 6.119, 17.258], [6.988, 0.495, 16.96], [8.972, 9.528, 20.691], [0.18, 5.225, 22.586], [3.681, 6.7, 23.971], [6.927, 9.114, 14.143], [8.934, 9.358, 22.864], [6.943, 6.408, 16.876], [7.127, 8.646, 19.89], [8.787, 4.142, 20.785], [0.058, 3.796, 20.025], [3.28, 6.276, 19.292], [8.931, 5.548, 24.404], [0.182, 1.443, 23.974], [5.434, 9.361, 22.868], [0.394, 1.812, 19.672], [5.433, 5.552, 24.4], [2.228, 5.18, 16.924], [6.501, 7.303, 15.061], [5.539, 4.343, 20.718], [7.186, -0.025, 22.576], [5.432, 2.738, 24.348], [8.934, 2.735, 24.356], [1.932, 9.364, 22.864], [1.93, 7.991, 24.337], [0.182, 7.951, 22.384], [7.184, 6.697, 23.973], [0.182, -0.022, 22.578], [8.933, 4.107, 22.881], [7.192, 2.698, 22.395], [5.429, 7.992, 24.343], [9.84, 3.891, 18.091], [3.684, 7.952, 22.385], [2.733, 0.498, 18.352], [4.724, 4.911, 18.966], [5.765, 6.882, 20.157], [-0.063, 4.437, 15.677], [8.845, 3.223, 16.386], [3.917, 8.652, 18.452], [7.188, 7.947, 22.386], [3.682, 5.224, 22.588], [3.18, 10.238, 13.142], [3.686, -0.022, 22.58], [5.433, 4.112, 22.878], [1.935, 2.737, 24.348], [3.277, 6.694, 15.066], [1.969, 3.766, 20.7], [6.867, 4.982, 18.468], [0.181, 6.699, 23.97], [8.961, 1.339, 17.4], [3.936, 7.91, 20.326], [8.932, 0.291, 24.394], [9.076, 6.679, 16.74], [7.185, 5.224, 22.587], [1.93, 4.11, 22.877], [3.685, 2.7, 22.391], [7.952, 9.618, 15.851], [9.305, 5.928, 14.268], [7.268, 9.939, 12.354], [1.665, 3.974, 10.952], [2.504, 4.497, 14.898], [2.035, 8.846, 20.682], [3.653, 2.234, 14.085], [8.519, 7.038, 20.096], [5.056, 0.205, 17.198], [5.846, 2.618, 14.48], [1.147, 7.489, 17.724], [0.653, 8.694, 12.509], [1.985, 8.33, 14.137], [6.154, 0.49, 14.675], [6.886, 2.06, 12.075], [10.289, 9.528, 18.467], [6.848, 2.446, 16.428], [5.255, 6.12, 13.592], [9.978, 8.797, 16.38], [8.835, 8.382, 13.558], [0.196, 7.844, 20.023], [2.859, 1.911, 19.987], [3.874, 3.135, 18.709]]}, "notes_on_the_results": {"known_limit": "Where our DFT code holds a lanthanide's 4f shell in the core, it uses pslibrary's PAW files with an added f projector. That projector was set by agreement with VASP, so a repeat in VASP isn't wholly independent. "}, "run_times": ["melt and quench of 2 cells with the learned potential PET-MAD, 64 runs (167 atoms): 2,269 to 6,037 s each on 4 vCPUs (AMD EPYC, Intel Xeon).", "r²SCAN relaxation in our DFT code, 127 runs (167 atoms): 453 to 4,989 s each on 16 vCPUs (AMD EPYC, Intel Xeon).", "HSE06 single point in our DFT code, 4 runs (167 atoms): 740 to 1,771 s each on 16 vCPUs (Intel Xeon).", "r²SCAN relaxation in our DFT code, with no result as it passed its time limit: 21,604 s on 16 vCPUs (Intel Xeon)."]}